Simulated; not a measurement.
{"formula": "K2Co2PdSe4", "space_group": "Fmmm", "property": "electric field gradients and quadrupole couplings", "method": {"name": "r²SCAN", "program": "dft", "known_error": "In our tests on 74 crystals, none a known magnet or with a U, 83 quadrupole couplings lay typically 10% from the measured ones, but small ones can be far off, and in four salts with nearly degenerate d orbitals Fe's Mössbauer splittings were mostly 1.6 to 3 times too large."}, "notes": ["The gradients are for atoms at rest. Vzz is the tensor's principal value of largest size. A coupling is the size of eQVzz/h, for the isotope's tabulated quadrupole moment Q (Stone, IAEA, INDC(NDS)-0833, 2021).", "The gradients are those of the magnetic state, whose order, uneven filling of the orbitals or slight distortion can give a site a gradient or an asymmetry that the structure's symmetry forbids. Where it makes a site's atoms differ, the largest is given. An NQR line leaves out the hyperfine field of that order, which would split it.", "The remaining notes are on the crystal's structure and ground state.", "r²SCAN's large moments can open a gap in a chalcogenide or pnictide of Fe, Co or Ni that is really a metal, as FeSe is, though a real gap may also be over twice as wide.", "r²SCAN can choose the wrong magnetic order, or give one to a crystal that really has none."], "caution": "The crystal's structure or ground state is in some doubt; see the notes after the results.", "values": {"sites": {"K": {"Vzz_1e21_V_per_m2": -1.1, "asymmetry": 0.66, "isotope": "39K", "quadrupole_coupling_size_MHz": 1.61, "highest_NQR_line_MHz": 0.862}, "Co": {"Vzz_1e21_V_per_m2": 10.3, "asymmetry": 0.61, "Vzz_axis": "at 52° to its shortest bond (to Se)", "isotope": "59Co", "quadrupole_coupling_size_MHz": 105, "highest_NQR_line_MHz": 21.6}, "Pd": {"Vzz_1e21_V_per_m2": null}, "Se": {"Vzz_1e21_V_per_m2": 8.38, "asymmetry": 0.76}}}, "structure": {"cell": {"a": 6.084, "b": 10.632, "c": 13.532}, "sites": [["K", "8i", 0, 0, 0.347], ["Co", "8e", 0.25, 0.25, 0], ["Pd", "4a", 0, 0, 0], ["Se", "16m", 0, 0.1747, 0.1195]], "relaxed_in": "r²SCAN", "starting_structure": "a calculated one, made by putting other elements into a structure from the Materials Project or the Crystallography Open Database and relaxing it with the learned potential PET-OMat"}, "ground_state": {"method": "r²SCAN", "program": "dft", "energy_above_hull_meV_per_atom": 66, "magnetic_order": "antiferromagnetic"}, "notes_on_the_results": {"notes": ["In 10²¹ V/m², Vzz comes out as +4.05 (asymmetry 0.05) at Pd. That isn't given as a value, since it's what is left of large parts that cancel, on which our codes have disagreed.", "By Löwdin's projections, Co's d orbitals hold 7.80 electrons, and dxy + dx²−y² − (dxz + dyz)/2 − dz² is +0.44, with z along the axis of Vzz. These counts move charge from anions to cations, so they compare only between sites with like neighbours, and to about 0.03 electron. A positive imbalance makes Vzz more positive, but uneven p orbitals, which aren't counted, often outweigh it.", "The remaining notes are on the crystal's structure and ground state.", "Against the structure on which the magnetic orders were first compared, the lowest one's relaxation strains the crystal by up to 2.6%."]}, "run_times": {"this_property": ["r²SCAN single point with electric field gradients (9 atoms, 192 k-points, spin-polarised): 37 s on 16 vCPUs (Intel Xeon).", "r²SCAN single point (9 atoms, 192 k-points, spin-polarised): 56 s on 16 vCPUs (Intel Xeon).", "Together these used 25 vCPU-minutes."]}}